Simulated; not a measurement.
{"formula": "LiB3O5", "space_group": "Pna2_1", "property": "an insulator's band gap by Slater's half-occupation idea, a semilocal stand-in for GW", "method": {"name": "the DFT-1/2 method, starting from the crystal as relaxed in r²SCAN", "program": "VASP 6.6.1; Quantum ESPRESSO 7.5 for the free atoms' tabulated potentials", "run_in": "PBEsol-1/2", "in_general": "Ferreira, Marques and Teles's method (2008) adds to PBEsol the change in an atom's potential on losing half an electron, cut off to give the widest gap. It is self-consistent, without spin–orbit coupling. Against Tran and Blaha's measured gaps (2017), ours average 0.3 eV too wide for 32 semiconductors (at worst 1.0), and too narrow for five wide-gap oxides (0.5), seven wide-gap halides (1.0), and copper(I) oxide and halides (0.9). Quantum ESPRESSO's atomic code gives that change in the potential, and VASP the levels. Our own scripts trim the change, add it to the PAW data, choose the shells and radii, and find the band edges.", "caveats": ["Its base functional and its rule for d shells were kept here partly because the alternatives overshot measured gaps further, and this crystal may have been among those compared."]}, "structure": {"cell": {"a": 8.384, "b": 7.346, "c": 5.188}, "sites": [["Li", "4a", 0.0826, 0.0684, 0], ["B", "4a", 0.0093, 0.6647, 0.1367], ["B", "4a", 0.1576, 0.7486, 0.7589], ["B", "4a", 0.1949, 0.4422, 0.9405], ["O", "4a", 0.0589, 0.7986, 0.9628], ["O", "4a", 0.0853, 0.5032, 0.141], ["O", "4a", 0.1164, 0.2941, 0.7932], ["O", "4a", 0.1601, 0.8733, 0.5635], ["O", "4a", 0.2405, 0.5901, 0.7595]], "relaxed_in": "r²SCAN", "starting_structure": "a measured one from the Crystallography Open Database"}, "values": {"band_gap_in_PBEsol-1/2_in_eV": 8.92, "excess_of_the_least_direct_gap_over_the_band_gap_in_PBEsol-1/2_in_eV": 0.15}, "notes_on_the_results": {"notes": ["Band gap in PBEsol-1/2, by VASP, on the structure that r²SCAN gave: 8.92 eV, indirect, from Γ to a point near k = (0, 0, 0.45). The least direct gap is 9.07 eV, at Γ. Here k is in the reciprocal axes of the conventional cell.", "In plain PBEsol, the valence top's projection on the atoms' orbitals is 99% O p. Half an electron was taken from O 2p.", "The radius was scanned on a coarser k-mesh, where plain PBEsol gives a gap of 6.39 eV. With O 2p's potential cut off at 1.06, 1.24 and 1.45 Å, the gap is 8.49, 8.90 and 8.81 eV, so 1.31 Å was taken, at the peak of a curve through those.", "With the correction, the projection is 99% O p at the valence top, and 73% B p and 17% O p at the conduction bottom.", "Band gap in r²SCAN itself, by our DFT code in the ground state: 7.16 eV, direct, at Γ."]}, "run_times": {"this_calculation": ["VASP, PBEsol-1/2 ground state and band-edge search, with the coarser runs that choose the correction (36 atoms, 45 k-points): 7.3 min on 16 vCPUs (AMD EPYC)."]}}